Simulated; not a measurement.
{"series": "Mg adatoms at a close-packed step of metals' bcc (110) faces", "what_changes": "the substrate's metal", "about": "These values are gathered from the members' own records, and the series may have further members that aren't given here. A pair of members is compared in the methods that have both. The methods disagree on it if two put it in opposite orders, each by more than any stated margin, and it's otherwise too close to tell if one is within that margin. Signs are counted likewise. A percentage is null where the mean size is within the margin. Agreement between methods doesn't show that they're right.", "quantities": [{"quantity": "barrier for hopping along the step's foot, in eV", "methods_and_checks": ["Plane-wave PAW in the DFT code. Sites and paths were searched on a learned potential that was corrected to each member's first method, and were converged in every semilocal one, while any hybrid's values are single points. The steps lie only four to six rows apart, and wider terraces weren't tried. That, the slab's thinness and its k-mesh can each move a small value by a large part of itself. A barrier for hopping is the highest saddle on the lowest route that was found from the adatom's lowest site to a copy of it, less that site's energy. Against 5 measured barriers along steps, r²SCAN+rVV10's median error is 35% (0.27 eV), and against 10 measured Ehrlich–Schwoebel barriers it is 0.15 eV (120% of their mean size), with 0.68 eV the worst. PBEsol's are 39% and 136%, and RPBE's 30% and 98%. Always guessing the median measured value would err by 18% and 0.05 eV (44%), so both miss our marks. It was noticed afterwards that one measured descent probably counts from a trap at the step's brink. Counted so, r²SCAN+rVV10's median error falls to 0.10 eV (85%), which still misses. Real steps have kinks, at which descent can be easier."], "members": [{"member": "V(110)", "note": "Its own record lists a doubt.", "PBEsol": 0.087, "RPBE": 0.071}, {"member": "Fe(110)", "note": "Its own record lists a doubt.", "RPBE": 0.096, "r²SCAN+rVV10": 0.081}, {"member": "Nb(110)", "note": "Its own record lists a doubt.", "PBEsol": 0.142, "r²SCAN+rVV10": 0.135, "RPBE": 0.134}, {"member": "Mo(110)", "note": "Its own record lists a doubt.", "r²SCAN+rVV10": 0.251, "PBEsol": 0.242, "RPBE": 0.231}, {"member": "Ta(110)", "note": "Its own record lists a doubt.", "PBEsol": 0.146, "r²SCAN+rVV10": 0.15, "RPBE": 0.137}, {"member": "W(110)", "note": "Its own record lists a doubt.", "r²SCAN+rVV10": 0.276, "PBEsol": 0.268, "RPBE": 0.255}]}, {"quantity": "Ehrlich–Schwoebel barrier, by a hop, in eV", "methods_and_checks": ["Plane-wave PAW in the DFT code. Sites and paths were searched on a learned potential that was corrected to each member's first method, and were converged in every semilocal one, while any hybrid's values are single points. The steps lie only four to six rows apart, and wider terraces weren't tried. That, the slab's thinness and its k-mesh can each move a small value by a large part of itself. An Ehrlich–Schwoebel barrier is the descent's saddle less that of the terrace's hop. Against 5 measured barriers along steps, r²SCAN+rVV10's median error is 35% (0.27 eV), and against 10 measured Ehrlich–Schwoebel barriers it is 0.15 eV (120% of their mean size), with 0.68 eV the worst. PBEsol's are 39% and 136%, and RPBE's 30% and 98%. Always guessing the median measured value would err by 18% and 0.05 eV (44%), so both miss our marks. It was noticed afterwards that one measured descent probably counts from a trap at the step's brink. Counted so, r²SCAN+rVV10's median error falls to 0.10 eV (85%), which still misses. Real steps have kinks, at which descent can be easier."], "members": [{"member": "V(110)", "note": "Its own record lists a doubt.", "PBEsol": 0.719, "r²SCAN+rVV10": 0.91, "RPBE": 0.694}, {"member": "Fe(110)", "note": "Its own record lists a doubt.", "RPBE": 0.701, "r²SCAN+rVV10": 0.935}, {"member": "Nb(110)", "note": "Its own record lists a doubt.", "PBEsol": 0.492, "r²SCAN+rVV10": 0.583, "RPBE": 0.426}, {"member": "Mo(110)", "note": "Its own record lists a doubt.", "r²SCAN+rVV10": 0.551, "PBEsol": 0.524, "RPBE": 0.444}, {"member": "Ta(110)", "note": "Its own record lists a doubt.", "PBEsol": 0.503, "r²SCAN+rVV10": 0.585, "RPBE": 0.437}, {"member": "W(110)", "note": "Its own record lists a doubt.", "r²SCAN+rVV10": 0.437, "PBEsol": 0.43, "RPBE": 0.348}], "agreement": {"margin": 0.02, "RPBE against r²SCAN+rVV10": {"on_each_member's_sign": {"agree": 6, "disagree": 0}, "on_each_pair's_order": {"agree": 11, "disagree": 0, "too_close_to_tell": 4}, "mean_difference": -0.159, "mean_absolute_difference_as_percent_of_the_mean_size": 23.8, "mean_absolute_difference_in_changes_between_members_as_percent_of_their_mean_size": 29.7}, "PBEsol against r²SCAN+rVV10": {"on_each_member's_sign": {"agree": 5, "disagree": 0}, "on_each_pair's_order": {"agree": 7, "disagree": 2, "too_close_to_tell": 1}, "mean_difference": -0.0796, "mean_absolute_difference_as_percent_of_the_mean_size": 13.0, "mean_absolute_difference_in_changes_between_members_as_percent_of_their_mean_size": 44.1}}}, {"quantity": "Ehrlich–Schwoebel barrier, by exchange, in eV", "methods_and_checks": ["Plane-wave PAW in the DFT code. Sites and paths were searched on a learned potential that was corrected to each member's first method, and were converged in every semilocal one, while any hybrid's values are single points. The steps lie only four to six rows apart, and wider terraces weren't tried. That, the slab's thinness and its k-mesh can each move a small value by a large part of itself. An Ehrlich–Schwoebel barrier is the descent's saddle less that of the terrace's hop. Against 5 measured barriers along steps, r²SCAN+rVV10's median error is 35% (0.27 eV), and against 10 measured Ehrlich–Schwoebel barriers it is 0.15 eV (120% of their mean size), with 0.68 eV the worst. PBEsol's are 39% and 136%, and RPBE's 30% and 98%. Always guessing the median measured value would err by 18% and 0.05 eV (44%), so both miss our marks. It was noticed afterwards that one measured descent probably counts from a trap at the step's brink. Counted so, r²SCAN+rVV10's median error falls to 0.10 eV (85%), which still misses. Real steps have kinks, at which descent can be easier."], "members": [{"member": "V(110)", "note": "Its own record lists a doubt.", "PBEsol": 0.911, "r²SCAN+rVV10": 0.784, "RPBE": 0.738}, {"member": "Fe(110)", "note": "Its own record lists a doubt.", "RPBE": 0.609, "r²SCAN+rVV10": 0.791}, {"member": "Nb(110)", "note": "Its own record lists a doubt.", "PBEsol": 1.074, "r²SCAN+rVV10": 1.061, "RPBE": 0.947}], "agreement": {"margin": 0.02, "RPBE against r²SCAN+rVV10": {"on_each_member's_sign": {"agree": 3, "disagree": 0}, "on_each_pair's_order": {"agree": 2, "disagree": 0, "too_close_to_tell": 1}, "mean_difference": -0.114, "mean_absolute_difference_as_percent_of_the_mean_size": 13.0, "mean_absolute_difference_in_changes_between_members_as_percent_of_their_mean_size": 49.1}, "PBEsol against r²SCAN+rVV10": {"on_each_member's_sign": {"agree": 2, "disagree": 0}, "on_each_pair's_order": {"agree": 1, "disagree": 0}, "mean_difference": 0.07, "mean_absolute_difference_as_percent_of_the_mean_size": 7.6, "mean_absolute_difference_in_changes_between_members_as_percent_of_their_mean_size": 41.2}}}, {"quantity": "energy at the step's foot, from the terrace, in eV", "methods_and_checks": ["Plane-wave PAW in the DFT code. Sites and paths were searched on a learned potential that was corrected to each member's first method, and were converged in every semilocal one, while any hybrid's values are single points. The steps lie only four to six rows apart, and wider terraces weren't tried. That, the slab's thinness and its k-mesh can each move a small value by a large part of itself. It is negative where the step's foot binds the adatom more strongly than the terrace does. It wasn't checked against measurements."], "members": [{"member": "V(110)", "note": "Its own record lists a doubt.", "PBEsol": -0.404, "RPBE": -0.278}, {"member": "Fe(110)", "note": "Its own record lists a doubt.", "RPBE": -0.313, "r²SCAN+rVV10": -0.208}, {"member": "Nb(110)", "note": "Its own record lists a doubt.", "PBEsol": -0.581, "r²SCAN+rVV10": -0.562, "RPBE": -0.514}, {"member": "Mo(110)", "note": "Its own record lists a doubt.", "r²SCAN+rVV10": -0.647, "PBEsol": -0.643, "RPBE": -0.574}, {"member": "Ta(110)", "note": "Its own record lists a doubt.", "PBEsol": -0.465, "r²SCAN+rVV10": -0.459, "RPBE": -0.396}, {"member": "W(110)", "note": "Its own record lists a doubt.", "r²SCAN+rVV10": -0.591, "PBEsol": -0.593, "RPBE": -0.519}]}, {"quantity": "adsorption energy at the step's foot, in eV", "methods_and_checks": ["Plane-wave PAW in the DFT code. Sites and paths were searched on a learned potential that was corrected to each member's first method, and were converged in every semilocal one, while any hybrid's values are single points. The steps lie only four to six rows apart, and wider terraces weren't tried. That, the slab's thinness and its k-mesh can each move a small value by a large part of itself. An adsorption energy is from the clean slab and the free atom, and is negative where the atom binds. Against 26 measured adsorption energies of metal atoms, nearly all on metals, r²SCAN+rVV10's median error is 26% (0.53 eV; always guessing the measured median gives 15%), and it binds too strongly in 21. That misses our mark of 10%."], "members": [{"member": "V(110)", "note": "Its own record lists a doubt.", "PBEsol": -2.522, "r²SCAN+rVV10": -2.484, "RPBE": -1.944}, {"member": "Fe(110)", "note": "Its own record lists a doubt.", "RPBE": -2.078, "r²SCAN+rVV10": -2.649}, {"member": "Nb(110)", "note": "Its own record lists a doubt.", "PBEsol": -2.472, "r²SCAN+rVV10": -2.591, "RPBE": -1.942}, {"member": "Mo(110)", "note": "Its own record lists a doubt.", "r²SCAN+rVV10": -2.878, "PBEsol": -2.776, "RPBE": -2.183}, {"member": "Ta(110)", "note": "Its own record lists a doubt.", "PBEsol": -2.558, "r²SCAN+rVV10": -2.727, "RPBE": -2.032}, {"member": "W(110)", "note": "Its own record lists a doubt.", "r²SCAN+rVV10": -2.991, "PBEsol": -2.872, "RPBE": -2.272}], "agreement": {"margin": 0.02, "all methods": {"on_each_member's_sign": {"agree": 6, "disagree": 0}, "on_each_pair's_order": {"agree": 13, "disagree": 2}}, "RPBE against r²SCAN+rVV10": {"on_each_member's_sign": {"agree": 6, "disagree": 0}, "on_each_pair's_order": {"agree": 13, "disagree": 1, "too_close_to_tell": 1}, "mean_difference": 0.645, "mean_absolute_difference_as_percent_of_the_mean_size": 23.7, "mean_absolute_difference_in_changes_between_members_as_percent_of_their_mean_size": 37.8}, "PBEsol against r²SCAN+rVV10": {"on_each_member's_sign": {"agree": 5, "disagree": 0}, "on_each_pair's_order": {"agree": 9, "disagree": 1}, "mean_difference": 0.0942, "mean_absolute_difference_as_percent_of_the_mean_size": 4.0, "mean_absolute_difference_in_changes_between_members_as_percent_of_their_mean_size": 33.1}}}]}